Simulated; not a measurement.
{"defect": "a dangling bond on Si, backed by two N and one O", "passivant": "SH", "place": "4.1 Å into the amorphous Si₄O₅N₂ from interface 1, Si(001) under Si₄O₅N₂", "stack": "Si₄O₅N₂ on Si(001)", "series": ["one dangling bond's passivants (at H148, a dangling bond on Si, backed by two N and one O) in a stack of Si₄O₅N₂ on Si(001), by the passivant", "SH on the dangling bonds in a stack of Si₄O₅N₂ on Si(001)"], "model": "The clean cell has 236 atoms and is 11.5 × 11.5 Å in the plane. It repeats 18 Å of Si and 11 Å of amorphous Si₄O₅N₂, with no vacuum. In the plane the Si has r²SCAN's lattice constant (a = 5.444 Å). The film is one small, fully bonded network of about 2.4 g/cm³, which stands in for the glass. The channel's atoms with one, two and three bonds to O or N number 4, 4 and 1 at interface 1, and 4, 5 and 3 at interface 2. The cell is one of 48 networks that were annealed by switching bonds under a model of springs, with six H atoms on chosen sorts of site. The learned potential PET-MAD relaxed the lowest, and r²SCAN chose among eight for a low energy, a clean gap, a small field in the channel and a usual density. The cell was aged until 47 anneals and pushes with PET-MAD proposed nothing that r²SCAN put 0.01 eV lower. r²SCAN then relaxed its atoms and its period. A real interface has many local structures, and this is only one.", "method": "Plane-wave PAW DFT in our DFT code, with waves that fade out about a cutoff of 510 eV and end at 561, the one k-point (¼, ¼, ¼) and 0.01 eV of Gaussian smearing. The meta-GGA r²SCAN and the screened hybrid HSE06 each relaxed all the atoms, at a fixed lattice. The learned potential PET-MAD, which knows no charge, relaxed 10 starts of the bare defect and 50 with the passivant, and proposed their forms. Rough neutral single points, and then the relaxed states' orbitals, suggested which charges could be stable with the Fermi level between about -1.6 and 2.7 eV on HSE06's scale below. No charge past ±4 was tried, nor past ±2 in a cell that differs from the clean one only by an O atom or an added H. r²SCAN relaxed the likeliest forms, and any that were built by rule, with the charge +1, 0 or −1 when bare and +2, +1 or 0 with the passivant. In each charge that the passivated one held, it also relaxed any new form among the lowest two that another learned potential found from those forms and 32 or more distortions. For the passivated defect that search had two rounds, whose starts and forms are counted together, repeats included. The second had more and other distortions, and handed up to twice as many forms to r²SCAN. HSE06 relaxed the lowest of them, and further starts. Each charge's lowest state was then solved again with a free spin and a search for lower electronic states. A charge counts only if it stays at the defect, and its periodic images are removed by this study's own solution of Komsa and Pasquarello's model for layered dielectrics. The single points are only of the charges that HSE06 holds. So small a cell can't show a shallow level. A layer's band edges are calculated apart, in the same functional on a k-mesh, and lined up by the potential at its inner atoms. They are the bulk material's, and lack a thin layer's confinement, though a monolayer's are those of the lone sheet. A crystal's have r²SCAN's shift from spin–orbit coupling, which nothing else has, and a glass's lie in the tails of its bands. No energy has vibrations or temperature.", "known_errors": "Against 10 measured activation energies of H₂'s reaction with dangling bonds and of the H's loss, with zero-point terms, HSE06 was 0.35 eV off on average (16% of their size). That missed our marks, but beat predicting no change between like cases. The others' mean misses were: HISS 0.36 eV (17%), r²SCAN 0.39 eV (18%). At the Si and Ge of a channel, its barriers counted from H₂ in the gas were on average 0.33 eV too low (21%), and its energies to free an H atom 0.48 eV too high (18%). Some of the measured barriers count from H₂ dissolved in the oxide, which could move that first error by 0.1 eV (6%) either way. Those are all in Si, SiGe, SiC or SiO₂, and no other material's, passivant's or step's energy was checked. r²SCAN's anharmonic X–H stretches were on average 2.6% from 12 measured ones, some of them on free surfaces. That failed our check, as it did no better between like cases than predicting no change. Against 10 measured levels of dangling bonds at Si and SiC under SiO₂, HSE06 was 0.58 eV off on average (28% of the gap). That failed our check, as it did no better between like cases than predicting no change. On Si its +1/0 levels were on average 0.31 eV too low (28%), and its 0/−1 levels 0.13 eV too high (12%). On SiC those of a C adatom over a second-layer C, which may not be the measured centre, were 2.01 eV too high (62%). Against 46 measured levels of main-group defects in bulk crystals, placed in the middle of such stacks' channels, HSE06 gave a value for 43, and was 0.13 eV off on average (7% of the gap). That missed our marks, but beat predicting no change between like cases. Against 24 measured levels of transition metals placed likewise, HSE06 was 0.18 eV off on average (13% of the gap). That passed our check. Against 9 measured levels in insulators, which are less surely assigned, HSE06 gave a value for 7, and was 0.54 eV off on average (8% of the insulator's calculated gap), mostly too low. That missed our marks, but beat predicting no change between like cases. Against 36 measured valence offsets at insulators, HSE06 was 0.73 eV off on average (36% of their size), mostly too low. That missed our marks, but beat predicting no change between like cases. HSE06's isotropic hyperfine couplings were a median of 22% from 9 measured ones. That missed our marks, but beat predicting no change between like cases. A 4×4 k-mesh moved r²SCAN's formation energies of seven defects by up to 0.03 eV (about 1%) in a stack on Si that is 12 Å wide, and a Si vacancy's by 0.18 eV (about 5%) in one of 11 Å. The search for forms had one round unless the method says two, and it can miss a lower one, above all in a glass. After one round, a harder search put some charge over 0.1 eV lower in r²SCAN in 18 of 70 random defects, by 0.55 eV on average (19% of those formation energies) and up to 1.3. After two, a third round did so in 8 of 50 others, by 0.47 eV on average (23% of those formation energies) and up to 1.0. A state with fewer than two unpaired electrons had our DFT code's light search for lower electronic states, and its standard one lowered none of 180 such states. In 139 defects, VASP's r²SCAN levels on the same structures differed by 0.02 eV on average (0.8% of the first layer's HSE06 gap). In 73 cases drawn at random, a wider search from another seed found a passivated form over 0.1 eV lower in r²SCAN for 21, by up to 3.44 eV (74% of its binding energy). In 69 cases, VASP's r²SCAN binding energy on the same structures differed by 0.03 eV on average (0.5%).", "notes": ["The stack was built round an H atom at this site, so a larger passivant may have less room than one that was there as the insulator grew.", "In each charge the search preferred forms in which the passivant stays as a cap on that atom. One with other bonds can be lower.", "Bare: The defect may have further levels in its own layer's wider gap, since a charge whose orbital lies in the bands of Si can't be kept on it here.", "Bare: At a level outside the gap of Si, one of the two charges would in time give its carrier to those bands. It stays at the defect here, since this thin cell's gap is wider or its own atoms hold it.", "With the passivant: Other charges were tried only in r²SCAN, which gave none that HSE06 took up. This cell can't show a shallow level.", "With the passivant: The defect may have further levels in its own layer's wider gap, since a charge whose orbital lies in the bands of Si can't be kept on it here."], "conventions": "Edges, levels and orbitals count from each functional's own valence edge of Si, where that layer comes nearest to the bare defect. A built-in field makes that edge vary with depth, which moves any energy that changes the charge. A binding energy is what it takes to remove the passivant, and a reaction energy is negative where passivation gives energy off. A solid element has its r²SCAN structure, a dense k-mesh, and no spin unless it's Cr, Mn, Fe, Co or Ni. An energy at an edge or at mid-gap has the Fermi level there in Si, and each defect in its lowest held charge. Atoms keep their numbers in the clean stack, added ones follow those, and z runs across the layers. Each near atom is at its periodic image nearest the defect, so a bond may cross the cell's edge. An IAO charge is an atom's charge in our DFT code's intrinsic atomic orbitals.", "band_edges_eV": {"HSE06": {"Si": {"valence": 0.0, "conduction": 1.13}, "amorphous Si₄O₅N₂": {"valence": -2.36, "conduction": 3.64}}, "HISS": {"Si": {"valence": 0.0, "conduction": 1.41}, "amorphous Si₄O₅N₂": {"valence": -2.69, "conduction": 4.17}}, "TASK": {"Si": {"valence": 0.0, "conduction": 1.0}, "amorphous Si₄O₅N₂": {"valence": -2.26, "conduction": 4.36}}, "r²SCAN": {"Si": {"valence": 0.0, "conduction": 0.76}, "amorphous Si₄O₅N₂": {"valence": -1.97, "conduction": 3.07}}, "G₀W₀ from HSE06, in the bulk crystal, on HSE06's scale, with no like correction to the defect's levels": {"known_error": "G₀W₀'s edges aren't shown to be better than the hybrids'. It has no vertex terms or vibrations, its gap of Si is 1.41 eV, or 26% over the 1.12 measured at room temperature, and a start from r²SCAN made seven crystals' gaps 6 to 15% narrower.", "Si": {"valence": -0.55, "conduction": 0.86}}}, "binding_energy_eV": {"against a free SH radical": {"with both in charge 0": {"HSE06": 1.13, "HISS": 1.18, "r²SCAN": 1.22}, "at the valence edge": {"HSE06": 1.13, "HISS": 1.13, "r²SCAN": 1.22}, "at mid-gap": {"HSE06": 1.13, "HISS": 1.18, "r²SCAN": 1.22}, "at the conduction edge": {"HSE06": 1.13, "HISS": 1.18, "r²SCAN": 1.22}}}, "reaction_energy_at_mid-gap_eV": {"exchanging atoms with orthorhombic S₈ and H₂ molecules": {"HSE06": 0.22, "HISS": 0.05, "r²SCAN": 0.22}, "from H₂S, giving off 1/2 H₂": {"HSE06": 0.65, "HISS": 0.55, "r²SCAN": 0.5}}, "effect on the gap of Si": {"bare, it is neutral across the gap; with the passivant, it is neutral across the gap": ["HSE06", "r²SCAN"], "bare, it has a deep level in the gap; with the passivant, it is neutral across the gap": ["HISS"]}, "lowest_held_charges_as_the_Fermi_level_rises_through_that_gap": {"bare": {"HSE06": ["0"], "HISS": ["+1", "0"], "TASK": ["0"], "r²SCAN": ["0"]}, "passivated": {"HSE06": ["0"], "HISS": ["0"], "r²SCAN": ["0"]}}, "charge_transition_levels_eV": {"bare": {"+1/0": {"HSE06": -0.12, "HISS": 0.05, "TASK": -0.55, "r²SCAN": -0.46}, "0/−1": {"HSE06": 1.31, "HISS": 1.68, "TASK": 1.19, "r²SCAN": 1.07}}, "passivated": "No deep level was found."}, "agreement_of_the_functionals": {"spread_of_the_binding_energy_at_mid-gap": "0.09 eV, or 8% of HSE06's binding energy", "all_give_the_reaction_with_the_elements_one_sign": true, "all_give_one_effect_on_the_gap": false}, "bare_at_mid-gap_in_HSE06": [{"charge": "0", "net_spin_moment_mu_B": 1, "atoms": [{"atom": "Si147", "bonds_angstrom": {"O186": 1.632, "N140": 1.735, "N132": 1.782}, "bond_angles_degrees": [88.8, 110.2, 124.1], "iao_charge": 1.22, "iao_charge_in_the_clean_stack": 1.41}], "largest_move_of_a_host_atom_angstrom": {"within 5 Å": 1.08, "beyond": 0.09}, "hirshfeld_spins": {"Si147": 0.67}, "hyperfine_couplings_MHz": [{"atom": "Si147", "isotope": "Si-29", "isotropic": -1045.5, "principal_values": [-1158.6, -990.1, -987.8]}, {"atom": "O186", "isotope": "O-17", "isotropic": -111.1, "principal_values": [-132.0, -101.5, -99.6]}, {"atom": "N132", "isotope": "N-14", "isotropic": 31.8, "principal_values": [27.7, 28.0, 39.7]}, {"atom": "Si183", "isotope": "Si-29", "isotropic": -28.6, "principal_values": [-32.6, -26.6, -26.6]}], "localised_orbitals": [{"eV": -0.97, "spin": "up", "filling": 1.0, "share_on_the_near_atoms": 0.84, "largest_shares": {"Si147": 0.5, "N132": 0.1, "N140": 0.08, "O186": 0.08}}, {"eV": 2.08, "spin": "down", "filling": 0.0, "share_on_the_near_atoms": 0.43, "largest_shares": {"Si147": 0.26}}], "included_correction_for_periodic_images_eV": 0.0}], "passivated_in_HSE06": [{"charge": "0", "net_spin_moment_mu_B": 0, "atoms": [{"atom": "S237", "bonds_angstrom": {"H238": 1.33, "Si147": 2.148}, "bond_angles_degrees": [93.3], "iao_charge": -0.34}, {"atom": "H238", "bonds_angstrom": {"S237": 1.33}, "iao_charge": 0.13}, {"atom": "Si147", "bonds_angstrom": {"O186": 1.628, "N140": 1.714, "N132": 1.813, "S237": 2.148}, "bond_angles_degrees": [86.3, 99.8, 100.0, 120.7, 122.8, 127.7], "iao_charge": 1.43, "iao_charge_in_the_clean_stack": 1.41}], "new_bonds_angstrom": {"Si147–S237": 2.15, "S237–H238": 1.33}, "largest_move_of_a_host_atom_angstrom": {"within 5 Å": 0.44, "beyond": 0.16}, "included_correction_for_periodic_images_eV": 0.0, "near_atoms_angstrom": {"S237": [-0.51, -0.52, 0.38], "H238": [0.48, -1.0, -0.37], "Si147": [0.03, 1.52, -0.01], "N140": [1.49, 1.29, -0.87], "O186": [-0.16, 2.15, 1.48], "N139": [-0.39, -0.05, -2.65], "Si163": [0.57, 1.37, -2.37], "O215": [1.51, -1.79, -1.54], "N132": [-0.55, 2.43, -1.47], "O209": [-1.79, 0.28, 2.45], "Si183": [-0.52, 1.21, 2.82], "Si160": [0.46, -1.56, -2.76], "O198": [0.79, 0.39, 3.32], "Si167": [3.16, 1.25, -0.99], "Si175": [3.09, -1.75, -1.16], "O212": [-3.54, -1.09, 0.55], "Si155": [-3.15, -0.53, 2.06], "O223": [-0.56, -2.82, -2.65], "O218": [3.28, -2.22, 0.38], "O194": [-0.83, -3.37, 2.21], "Si180": [-2.06, 3.06, -2.06]}}], "hydrogen's_vibrations_in_r²SCAN": {"charge": "0", "stretches_with_only_that_bond's_atoms_moving_per_cm": [{"bond": "S237–H238", "length_angstrom": 1.332, "with_H": {"harmonic": 2698, "anharmonic_fundamental": 2564}, "with_D": {"harmonic": 1938, "anharmonic_fundamental": 1869}}]}, "higher_forms_with_the_passivant": {"charge 0": {"r²SCAN": [{"eV_higher": 0.19, "net_spin_moment_mu_B": 0, "new_bonds_angstrom": {"Si147–S237": 2.16, "S237–H238": 1.33}}]}}, "charges_tried_and_not_held_with_the_passivant": {"r²SCAN": {"+2": "a hole lay in the stack's own filled states, wholly or in part", "+1": "a hole lay in the stack's own filled states, wholly or in part"}}, "run_times": ["r²SCAN relaxation in our DFT code, 8 runs (235 to 236 atoms): 60 to 185 s each on 16 vCPUs (AMD EPYC).", "search of the defect's forms with the learned potential PET-MAD, 3 runs (235 to 237 atoms): 269 to 386 s each on 16 vCPUs (AMD EPYC).", "r²SCAN single point with a search for lower states in our DFT code, 4 runs (235 to 236 atoms): 84 to 131 s each on 16 vCPUs (AMD EPYC).", "r²SCAN rough single points on the proposed forms in our DFT code, 5 runs (235 to 237 atoms): 49 to 147 s each on 16 vCPUs (AMD EPYC, Intel Xeon, Intel Xeon 6975P-C).", "HSE06 relaxation in our DFT code (236 atoms): 245 s on 16 vCPUs (AMD EPYC).", "HSE06 single point with a search for lower states in our DFT code, 4 runs (235 to 236 atoms): 29 to 38 s each on one H200.", "HSE06 relaxation in our DFT code, 3 runs (235 atoms): 14 to 23 s each on one H200.", "HISS single point with a search for lower states in our DFT code, 4 runs (235 to 236 atoms): 46 to 55 s each on one H200.", "TASK single point with a search for lower states in our DFT code, 4 runs (235 to 236 atoms): 90 to 179 s each on 16 vCPUs (AMD EPYC).", "r²SCAN relaxation in our DFT code, 9 runs (237 atoms): 11 to 25 s each on one H100.", "relaxations with a learned potential, and not DFT, 2 runs (237 atoms): 3 to 7 s each on one shared H100.", "r²SCAN single point with a search for lower states in our DFT code (237 atoms): 12 s on one H100.", "HSE06 relaxation in our DFT code (237 atoms): 14 s on one H100.", "HSE06 single point with a search for lower states in our DFT code (237 atoms): 35 s on one H100.", "HISS single point with a search for lower states in our DFT code (237 atoms): 45 s on one H100.", "r²SCAN displacements of hydrogen in our DFT code (237 atoms): 238 s on 16 vCPUs (Intel Xeon)."]}